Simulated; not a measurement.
{"formula": "BaNb2O3(PO4)2", "space_group": "R-3c", "property": "Seebeck coefficient against doping and temperature", "of": {"carriers": "electrons"}, "method": {"name": "Boltzmann equation at a constant relaxation time, on HSE06's bands with spin–orbit coupling, as our own script fitted them to its levels and r²SCAN's", "program": "The DFT code and BoltzTraP2 26.3.1", "known_error": "In our only tests with gaps over 1 eV in r²SCAN, on three oxides and TiCoSb, whose gaps reach 2.2 eV, it fell short of all 14 measured coefficients, typically by a third. Our checks add no k-points between the lines that a note describes, so a value can occasionally be off by several times what they show, above all where many bands cross near an edge, as in a supercell."}, "notes": ["Each mass is that of one parabolic band with as many electrons and the same conductivity or Seebeck coefficient.", "While one sign of carrier conducts, the coefficient depends on how the relaxation time changes with energy, and not on its length. The second set of values has scattering in proportion to the density of states, which in doped crystals missed measurements by more, nearly always falling short, and sometimes had the wrong sign.", "Doping only moves the Fermi level in the static crystal's bands, which is crude at 10²¹ per cm³. Phonon drag and polarons are left out, and whether the crystal can be so doped or so heated isn't calculated.", "The remaining notes are on the crystal's structure and ground state.", "In a wide-gap oxide of Ti, V, Nb, Ta, Mo or W, the gap in r²SCAN is typically 0 to 15% below the measured edge of absorption, by our tests."], "caution": "Some of these results are doubtful; see the notes after them.", "values": {"net_doping_per_cm3": [1e+18, 1e+19, 1e+20, 1e+21], "seebeck_coefficient_microvolt_per_K": {"300 K": [-729, -532, -341, -175], "600 K": [-807, -609, -410, -212], "900 K": [-831, -632, -434, -234]}, "seebeck_coefficient_with_scattering_by_density_of_states_microvolt_per_K": {"300 K": [-628, -431, -242, -131], "600 K": [-776, -578, -383, -206], "900 K": [-829, -631, -433, -241]}, "seebeck_coefficient_by_axis_microvolt_per_K": {"a": {"300 K": [-730, -532, -341, -175], "600 K": [-807, -609, -410, -212], "900 K": [-831, -633, -434, -234]}, "c": {"300 K": [null, null, null, null], "600 K": [null, null, null, null], "900 K": [null, null, null, null]}}, "conductivity_over_relaxation_time_1e18_per_ohm_m_s": {"300 K": [0.0087, 0.087, 0.86, 8.4], "600 K": [0.0082, 0.082, 0.81, 8.0], "900 K": [0.0077, 0.077, 0.77, 7.5]}, "conductivity_over_relaxation_time_by_axis_1e18_per_ohm_m_s": {"a": {"300 K": [0.013, 0.13, 1.3, 13], "600 K": [0.012, 0.12, 1.2, 12], "900 K": [0.012, 0.12, 1.2, 11]}, "c": {"300 K": [null, null, null, null], "600 K": [null, null, null, null], "900 K": [null, null, null, null]}}, "fermi_level_above_the_conduction_band_bottom_eV": {"300 K": [-0.14, -0.08, -0.02, 0.06], "600 K": [-0.35, -0.23, -0.11, 0.02], "900 K": [-0.57, -0.4, -0.22, -0.02]}, "conductivity_mass_in_electron_masses": {"300 K": [3.2, 3.2, 3.3, 3.4], "600 K": [3.5, 3.5, 3.5, 3.5], "900 K": [3.7, 3.7, 3.7, 3.7]}, "seebeck_mass_in_electron_masses": {"300 K": [6.2, 6.3, 6.5, 7.7], "600 K": [5.7, 5.7, 5.6, 5.3], "900 K": [4.5, 4.5, 4.5, 4.3]}, "highest_power_factor_over_relaxation_time_1e10_W_per_m_K2_s": {"300 K": 26, "600 K": 36, "900 K": 41}, "doping_at_that_power_factor_per_cm3": {"300 K": 1e+21, "600 K": 1e+21, "900 K": 1e+21}, "seebeck_coefficient_at_that_power_factor_microvolt_per_K": {"300 K": -175, "600 K": -212, "900 K": -234}, "gap_of_these_bands_eV": 4.15}, "structure": {"cell": {"a": 5.089, "c": 59.069}, "sites": [["Ba", "6b", 0, 0, 0], ["Nb", "12c", 0, 0, 0.0656], ["P", "12c", 0, 0, 0.2009], ["O", "12c", 0, 0, 0.1754], ["O", "18e", 0.3856, 0, 0.25], ["O", "36f", 0.0138, 0.4339, 0.3765]], "relaxed_in": "r²SCAN", "starting_structure": "a calculated one from the Materials Cloud three-dimensional crystals database, as copied in the data set Massive Atomic Diversity"}, "ground_state": {"method": "r²SCAN", "program": "dft", "energy_above_hull_meV_per_atom": 0, "magnetic_order": "none"}, "notes_on_the_results": {"notes": ["The bands are r²SCAN's, corrected by a fit to HSE06's own levels at 34 k-points. Near the edges the fit misses a point that is left out of it by about 2 meV, on average.", "The bands have a gap of 4.15 eV, against a gap of 3.09 eV in r²SCAN with spin–orbit coupling.", "The sums count the calculated bands' states within 1.2 eV of the band edges, with BoltzTraP2's limit on the Fermi function's argument (fd._FD_XMAX) set to 60. For the second set, our script finds the mean squared velocity at each energy in bins of 0.005 meV, on up to eight randomly shifted k-meshes.", "BoltzTraP2 interpolated the bands from 545 k-points that symmetry leaves distinct, and misses further points near the edges by about 1 meV. The crystal's lattice planes lie up to 19.7 Å apart, so each k-point near a band edge was put on a line of 16 across the zone, at right angles to those planes. As a check, the sums were repeated with lines of half as many, and with a Fourier series that is smoother from one line to the next, each time with other random shifts. That changes the given tables of Seebeck coefficients and conductivities by 5% or less, with a coefficient's size taken as at least 86 μV/K and at most 500. Any that it changes by over 5%, or doesn't give, is null, as is an axis's coefficient wherever its conductivity is. So is any mass or power factor that rests on one, or itself changes by over 10%, or whose best doping isn't settled. The values along an axis are null wherever it conducts under 2% as well as the best, since the fit's errors of a few meV can exceed the bands' own dispersion along it.", "The values without an axis are for grains of all orientations side by side. It can conduct under 5% as well along c as it does at best, so the coefficient there is of little use.", "The highest power factor is sought among the dopings of 10¹⁷ to 10²¹ per cm³ that give the coefficient the carriers' own sign, and leave the Fermi level within 0.5 eV of the gap. At 300, 600 and 900 K it is still rising at one of those limits."]}, "run_times": {"this_property": ["r²SCAN+SOC single point with band energies, 4 runs (32 atoms, 25 k-points): from 11 s (bands at 4 k-points) to 52 s (bands at 36 k-points) on 16 vCPUs (AMD EPYC), summing to 2.1 min.", "Gaussian-process model of a hybrid's correction to the bands, 3 runs: 1 s each on 4 vCPUs (AMD EPYC), summing to 3 s.", "HSE06+SOC single point with band energies, 5 runs (32 atoms, 16 k-points, bands at 6 k-points, light settings): 2.2 to 2.3 min each on 32 vCPUs (AMD EPYC), summing to 11 min.", "r²SCAN+SOC single point with band energies, 8 runs (32 atoms, 25 k-points): from 56 s to 3.2 min (both of those: bands at 61 k-points) on 16 vCPUs (Intel Xeon), summing to 17 min.", "BoltzTraP2, band interpolation and Boltzmann transport, 3 runs (32 atoms, 24 bands): from 31 s (277 irreducible k-points) to 66 s (545 irreducible k-points) on 4 vCPUs (AMD EPYC), summing to 2.7 min.", "Together these used 11 vCPU-hours."]}}